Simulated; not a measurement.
{"material": "KSbO₃/KTaO₃ on KSbO₃(001)", "family": "junctions of perovskite oxides", "design": {"substrate": "KSbO3", "face": "001", "first": "KSbO3", "second": "KTaO3"}, "method": "PAW at 520 eV. Each layer is relaxed in r²SCAN as a strained bulk crystal. Its band edges are those of a dielectric-dependent hybrid, which is PBE0 with its share of exact exchange set once to the inverse of the layer's electronic permittivity in r²SCAN. r²SCAN adds the shifts from a finer k-mesh and from spin–orbit coupling. The potentials at the atoms of an r²SCAN superlattice line up the two layers, whose middles are held while the interfaces relax, and the barriers are the mean of its two interfaces'.", "check_against_measurements": {"summary": "The barrier for holes was compared with five measured junctions (Schafranek et al., 2011; Treske et al., 2015; Baniecki et al., 2017; Kim et al., 2019; Hoffmann et al., 2026), which are too few for a verdict. Two of the five are photoemission values that their authors think 0.3 and 0.4 eV too small, and two more junctions were left out since laboratories disagree. Its mean error was 0.58 eV in a value, more than the measured values' mean size of 0.34 eV, and 0.43 eV in a change between two junctions, which beats predicting no change (0.73 eV) only through one of the five. Two barriers calculated as 1.1 eV were measured as 0.16 and 0.30 eV, and one calculated as −0.54 eV as 0.15 eV. HSE06, which hadn't been chosen beforehand, did better on the same five, with 0.37 eV in a value and 0.16 eV in a change. The barrier for electrons did worse than predicting no change, with a mean error of 1.2 eV on six junctions, whose values were derived from valence offsets and gaps, or from tunnelling fits that their authors call underestimates (Kim et al., 2017 and 2019; Cho et al., 2021). Alloys and the gaps are unchecked.", "properties": {"barrier for holes": {"bar": "missed, with too few cases, an error in a change of 0.43 eV, against a bar of 0.35 and 0.73 for predicting no change, and an error in a value of 0.58 eV, against a bar of 0.17", "least_change_taken_as_resolved": "0.75 eV"}}, "failed": {"barrier for electrons": "an error in a change of 0.83 eV, against a bar of 0.13 and 0.27 for predicting no change"}}, "no_result": "A layer has next to no gap in r²SCAN, so it has no permittivity to set the hybrid by.", "run_times": ["r²SCAN relaxation of a strained layer in the DFT code, 4 runs (20 atoms): 22 to 44 s each on 16 vCPUs (AMD EPYC, Intel Xeon).", "r²SCAN bands and permittivity of a strained layer in the DFT code, with no result: 6 s on 16 vCPUs (AMD EPYC).", "r²SCAN bands and permittivity of a strained layer in the DFT code (20 atoms): 46 s on 16 vCPUs (AMD EPYC).", "r²SCAN relaxation of the superlattice (120 atoms): 207 s on 16 vCPUs (Intel Xeon)."]}